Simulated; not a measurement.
{"formula": "FrK5Cl6", "space_group": "C2/m", "property": "electric field gradients and quadrupole couplings", "method": {"name": "r²SCAN+rVV10", "program": "dft", "known_error": "In our tests on 74 crystals, 83 quadrupole couplings of various elements lay typically 10% from the measured ones, and within 25% four times in five, though small ones can be far off."}, "notes": ["The gradients are for atoms at rest. Vzz is the tensor's principal value of largest size. A coupling is the size of eQVzz/h, for the isotope's tabulated quadrupole moment Q (Stone, IAEA, INDC(NDS)-0833, 2021). A site's number counts its element's sites in the structure's order.", "We haven't compared a gradient at Fr with measurement, so the known error doesn't cover it.", "The values leave out spin–orbit coupling.", "The remaining notes are on the crystal's structure and ground state.", "Nearly all the compounds of Fr from which the hull is built are copies of like elements' compounds, so a missing competing phase is likelier than usual.", "The gap of a halide in r²SCAN+rVV10 is typically 25 to 35% too narrow, by our tests."], "caution": "Some of these results are doubtful; see the notes after them.", "values": {"sites": {"Fr": {"Vzz_1e21_V_per_m2": 3.05, "asymmetry": 0.2}, "K1": {"Vzz_1e21_V_per_m2": -1.55, "asymmetry": 0.91, "isotope": "39K", "quadrupole_coupling_size_MHz": 2.25, "highest_NQR_line_MHz": 1.27}, "K2": {"Vzz_1e21_V_per_m2": -0.61, "asymmetry": 0.19, "isotope": "39K", "quadrupole_coupling_size_MHz": 0.891, "highest_NQR_line_MHz": 0.448}, "K3": {"Vzz_1e21_V_per_m2": 1.03, "asymmetry": 0.28, "isotope": "39K", "quadrupole_coupling_size_MHz": 1.5, "highest_NQR_line_MHz": 0.758}, "Cl1": {"Vzz_1e21_V_per_m2": -1.22, "asymmetry": 0.78, "Vzz_axis": "towards a neighbouring K", "isotope": "35Cl", "quadrupole_coupling_size_MHz": 2.41, "highest_NQR_line_MHz": 1.32}, "Cl2": {"Vzz_1e21_V_per_m2": -1.21, "asymmetry": 0.41, "Vzz_axis": "along its bonds to Fr and K", "isotope": "35Cl", "quadrupole_coupling_size_MHz": 2.4, "highest_NQR_line_MHz": 1.23}}}, "structure": {"cell": {"a": 7.847, "b": 13.566, "c": 7.822, "beta": 109.67}, "sites": [["Fr", "2a", 0, 0, 0], ["K", "2d", 0, 0.5, 0.5], ["K", "4g", 0, 0.3324, 0], ["K", "4h", 0, 0.1619, 0.5], ["Cl", "4i", 0.2678, 0, 0.7379], ["Cl", "8j", 0.234, 0.3218, 0.7386]], "relaxed_in": "r²SCAN+rVV10", "starting_structure": "a guess, made by putting other elements into another crystal's structure, with its cell estimated from like compounds, by learned potentials and a fit to DFT's volumes"}, "ground_state": {"method": "r²SCAN+rVV10", "program": "dft", "energy_above_hull_meV_per_atom": 29, "magnetic_order": "none"}, "notes_on_the_results": {"notes": ["By Löwdin's projections, Cl1's p orbital along the axis of Vzz holds 1.94 electrons, and the two across it 1.94 each on average; Cl2's p orbital along the axis of Vzz holds 1.94 electrons, and the two across it 1.94 each on average. These counts move charge from anions to cations, so they compare only between sites with like neighbours, and to about 0.03 electron. In our tests an imbalance of under 0.2 electron followed the gradient poorly.", "Where the asymmetry is near 1, Vzz's sign and axis say little."]}, "run_times": {"this_property": ["r²SCAN+rVV10 single point with electric field gradients (12 atoms, 5×5×5 k-mesh): 8 s on 16 vCPUs (AMD EPYC).", "r²SCAN+rVV10 single point (12 atoms, 5×5×5 k-mesh): 9 s on 16 vCPUs (AMD EPYC).", "Together these used 4.5 vCPU-minutes."]}}